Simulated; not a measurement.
{"formula": "GaAlN2", "space_group": "P3m1", "property": "piezoelectric response", "method": {"name": "r²SCAN, from the Berry phases and stresses of strained cells, the Born charges and the vibrations at Γ, at 0 K", "program": "dft", "known_error": "In our tests of r²SCAN on three crystals like wurtzite, d₃₃ was 2 to 20% from the measured one, and a soft crystal's coefficients, or those whose electrons' and atoms' parts largely cancel, can be much further off."}, "notes": ["The coefficients are the independent ones of one domain, in Voigt's notation, with x along a and y in the plane of a and b. e is for a held strain, and d for a free crystal.", "The remaining notes are on the crystal's structure and ground state.", "The gap in r²SCAN is typically 20 to 30% too narrow, by our tests."], "structure": {"cell": {"a": 3.143, "c": 5.093}, "sites": [["Ga", "1a", 0, 0, 0], ["Al", "1b", "1/3", "2/3", 0.498], ["N", "1a", 0, 0, 0.3852], ["N", "1b", "1/3", "2/3", 0.8698]], "relaxed_in": "r²SCAN", "starting_structure": "a calculated one from the Materials Project"}, "values": {"largest_longitudinal_e_C_per_m2": 1.03, "largest_longitudinal_d_pC_per_N": 3.3, "largest_shear_d_pC_per_N": 4.5, "size_of_hydrostatic_d_pC_per_N": 0.2, "largest_longitudinal_g_mV_m_per_N": 36.5, "largest_thickness_coupling_k2_percent": 3.0, "largest_shear_thickness_coupling_k2_percent": 3.3, "largest_clamped_film_e31f_C_per_m2": 0.74, "largest_harvesting_figure_GPa": 6.2, "e_C_per_m2": {"e15": -0.31, "e22": 0.05, "e31": -0.49, "e33": 1.03}, "d_pC_per_N": {"d15": -2.9, "d22": 0.2, "d31": -1.6, "d33": 3.3}, "elastic_constants_GPa": {"C11": 385, "C12": 136, "C13": 98.9, "C33": 405, "C44": 106, "C14": -2.0}}, "ground_state": {"method": "r²SCAN", "program": "dft", "energy_above_hull_meV_per_atom": 8, "magnetic_order": "none"}, "notes_on_the_results": {"notes": ["The longitudinal e is largest in size along c, at +1.03 C/m². Of that, −0.65 comes from the electrons with the atoms held, and +1.68 from the atoms' shifts, to which the vibration at 605 cm⁻¹ (58% N and 42% Al, by kinetic energy) gives +1.37.", "A plate's most nearly longitudinal thickness vibration has a coupling k² of up to 3.0%, with the plate's normal along c. Along it, the static permittivity with the cell held is 9.7, and the stiffness against stretching is 405 GPa. A shear thickness vibration's k² is up to 3.3%, with the normal along (x, y, z) = (0.00, −0.57, 0.82).", "In a film that its substrate holds in the plane, the transverse coefficient e₃₁,f, which is the charge on its faces for a stretch in the plane, is up to 0.74 C/m² in size, with the film's normal along c. The harvesting figure e₃₁,f²/ε is up to 6.2 GPa, with the normal along (x, y, z) = (0.01, 0.00, 1.00), where the film's relative permittivity is 10.0.", "In size, the largest longitudinal d is 3.3 pC/N, along c. The largest voltage coefficient g of a plate with electrodes on its faces, which is d over the free crystal's permittivity, both along its normal, is 36.5 mV m/N, along c. The largest shear coefficient of any cut is 4.5 pC/N in size, with the field along (x, y, z) = (0.00, −0.53, 0.85), and the shear in a plane that contains the field. The hydrostatic coefficient, which is the polarisation that an equal pressure on all sides gives, is 0.2 pC/N in size. For a field along the polar axis, in whichever sense gives the larger result, the least of the three principal strain coefficients is −1.6 pC/N."]}, "run_times": {"this_property": ["r²SCAN DFPT Γ-point phonons, permittivity and Born charges with their ground state (4 atoms, 243 k-points, 400-point k-mesh for the field's response in a reduced basis): 42 s on 4 vCPUs (AMD EPYC).", "r²SCAN single point with Berry-phase polarisation, 5 runs (4 atoms, 320 k-points): 3 to 5 s each on 4 vCPUs (AMD EPYC), summing to 21 s.", "Together these used 4.2 vCPU-minutes."]}}